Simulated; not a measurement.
{"formula": "Nb3VS6", "space_group": "P6_322", "property": "vacancy", "of": {"defect": "S vacancy", "charge": 0}, "method": {"name": "r²SCAN supercell, relaxed in a fixed cell", "program": "dft", "known_error": "In 25 pure metals the vacancy's energy was 0.3 eV from the measured one on average and up to 1.1 eV off; no alloy or metallic compound was checked, and of magnetic compounds only two oxides, whose O vacancies were 0.3 and 0.9 eV too high."}, "notes": ["It is in an antiferromagnetic supercell of 60 atoms that repeats every 10.0 Å.", "In the compound the chemical potential of S is at most its element's, and wherever it is lower, the vacancy costs less by as much.", "The remaining notes are on the crystal's structure and ground state.", "r²SCAN can give a metal moments that are too large, or that the real one lacks, and can choose the wrong order."], "caution": "The crystal's structure or ground state is in some doubt; see the notes after the results.", "values": {"formation_energy_with_its_atom_put_in_its_element_eV": 3.99, "the_same_with_no_atom_moved_eV": 4.09, "element_as": "orthorhombic S₈ (space group Fddd)", "change_of_net_moment_muB": 0.1}, "structure": {"cell": {"a": 5.8, "c": 12.218}, "sites": [["Nb", "2a", 0, 0, 0], ["Nb", "4f", "1/3", "2/3", 0.5024], ["V", "2c", "1/3", "2/3", 0.25], ["S", "12i", 0.0032, 0.3346, 0.372]], "relaxed_in": "r²SCAN", "starting_structure": "a calculated one from the Materials Project"}, "ground_state": {"method": "r²SCAN", "program": "dft", "energy_above_hull_meV_per_atom": 0, "magnetic_order": "antiferromagnetic", "kind_of_order_is_decided_in_this_method": false}, "notes_on_the_results": {"notes": ["Relaxing moves the nearest atoms: 1 V by 0.03 Å outwards; 3 Nb by 0.01 Å inwards on average.", "A learned potential (PET-OMat) gave DFT its first guess, and found no other low minimum by pushing the atoms around this vacancy.", "The remaining notes are on the crystal's structure and ground state.", "The magnetic order is undecided, since the lowest states are too close to rank with confidence.", "The ground state's bands, in r²SCAN, touch or overlap only slightly, and that functional can close a real gap."]}, "run_times": {"this_property": ["The learned potential PET-OMat, relaxations of a supercell with a vacancy (59 atoms, 1 defect position): 19 s on 16 vCPUs (Intel Xeon).", "r²SCAN relaxation in a fixed cell, 2 runs (3×3×3 k-mesh, spin-polarised, 4 steps): 1.7 min (60 atoms) and 2.1 min (59 atoms) on 16 vCPUs (AMD EPYC).", "r²SCAN single point, 3 runs (spin-polarised): from 40 s (20 atoms, 540 k-points) to 7.9 min (59 atoms, 180 k-points) on 16 vCPUs (AMD EPYC), summing to 9.7 min.", "r²SCAN single point (20 atoms, 81 k-points, spin-polarised): 42 s on 4 vCPUs (AMD EPYC).", "Together these used 3.7 vCPU-hours.", "Its runs, timed or not, include those on the perfect crystal, but not any shared ones behind its element's energy."]}}